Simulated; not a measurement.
{"formula": "VRuIr2", "space_group": "Ama2", "property": "electric field gradients and quadrupole couplings", "method": {"name": "r²SCAN", "program": "dft", "known_error": "These runs use's own PAW data, which differ from the ground state's."}, "notes": ["The gradients are for atoms at rest. Vzz is the tensor's principal value of largest size. A coupling is the size of eQVzz/h, for the isotope's tabulated quadrupole moment Q (Stone, IAEA, INDC(NDS)-0833, 2021). A site's number counts its element's sites in the structure's order.", "Spin–orbit coupling is left out, which can move the gradients at and beside Ir. In our tests it moved some heavy elements' by next to nothing, and Bi's in Bi₂Se₃ by over half."], "caution": "Some of these results are doubtful; see the notes after them.", "values": {"sites": {"V": {"Vzz_1e21_V_per_m2": -1.84, "asymmetry": 0.28, "isotope": "51V", "quadrupole_coupling_size_MHz": 2.32, "highest_NQR_line_MHz": 0.493}, "Ru": {"Vzz_1e21_V_per_m2": -2.61, "asymmetry": 0.45, "isotope": "101Ru", "quadrupole_coupling_size_MHz": 29.0, "highest_NQR_line_MHz": 8.39}, "Ir1": {"Vzz_1e21_V_per_m2": -7.29, "asymmetry": 0.65, "Vzz_axis": "along a", "isotope": "191Ir", "quadrupole_coupling_size_MHz": 144, "highest_NQR_line_MHz": 76.8}, "Ir2": {"Vzz_1e21_V_per_m2": -7.94, "asymmetry": 0.49, "Vzz_axis": "along a", "isotope": "191Ir", "quadrupole_coupling_size_MHz": 157, "highest_NQR_line_MHz": 81.3}}}, "structure": {"cell": {"a": 4.296, "b": 9.37, "c": 5.427}, "sites": [["V", "4b", 0.25, 0.1654, 0], ["Ru", "4b", 0.25, 0.4169, 0.2556], ["Ir", "4b", 0.25, 0.1679, 0.5014], ["Ir", "4b", 0.25, 0.4166, 0.7485]], "relaxed_in": "r²SCAN", "starting_structure": "a calculated one from the Open Quantum Materials Database"}, "ground_state": {"method": "r²SCAN", "program": "dft", "energy_above_hull_meV_per_atom": 0, "magnetic_order": "none"}, "notes_on_the_results": {"notes": ["By Löwdin's projections in the DFT code, Ir1's d orbitals hold 7.87 electrons, and dxy + dx²−y² − (dxz + dyz)/2 − dz² is 0.00, with z along the axis of Vzz; Ir2's d orbitals hold 7.86 electrons, and dxy + dx²−y² − (dxz + dyz)/2 − dz² is +0.01, with z along the axis of Vzz. These counts move charge from anions to cations, so they compare only between sites with like neighbours, and to about 0.03 electron. A positive imbalance makes Vzz more positive, but uneven p orbitals, which aren't counted, often outweigh it.", "The gradient at Ir1 and Ir2 is less sure than the known error says.", "At V and Ru, a coarser mesh of k-points may change the gradient by up to a quarter, or by 0.04 × 10²¹ V/m² where it is small."]}, "run_times": {"this_property": ["r²SCAN single point with electric field gradients (8 atoms, 3,510 k-points): 2.3 min on 4 vCPUs (Intel Xeon).", "r²SCAN single point with electric field gradients on a coarser k-mesh as a check (8 atoms, 1,872 k-points): 2.3 min on 4 vCPUs (Intel Xeon).", "r²SCAN single point (8 atoms, 864 k-points): 55 s on 4 vCPUs (AMD EPYC).", "Together these used 22 vCPU-minutes."]}}